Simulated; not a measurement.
{"formula": "K2NbCl6", "space_group": "P4/mnc", "property": "electronic permittivity and Born charges", "method": {"name": "HSE06 perturbation theory, with the ions held, on the structure from r²SCAN+rVV10, in its magnetic order and averaged over that order's domains", "program": "dft", "known_error": "In our tests of HSE06 on 15 magnetic insulators, beside four in which it gave no value or didn't finish, the electronic permittivity was typically 6% from the measured one, and no crystal's mean error was much over 10%, except in two compounds of Eu, whose values were 20 and 51% too high, but no tested crystal had a moment on a 4d or 5d metal."}, "notes": ["The indices and the reflectance, at normal incidence, hold well below the gap and above the vibrations, and the polarisability is by Clausius and Mossotti's relation. A single permittivity is a mean over directions, and the single index and the reflectance follow from the mean electronic permittivity. The principal indices are listed lowest first, and the birefringence is their spread.", "Tensors have x along a and y in the plane of a and b, and a Born tensor is that of the atom at its site's listed position, with a row for each direction of the field. An element's sites are numbered in the structure's order.", "The structure's stability wasn't tested in HSE06.", "The remaining notes are on the crystal's structure and ground state.", "Without a U, the gap in r²SCAN+rVV10 of a compound with moments on an open d shell can be several times too narrow.", "r²SCAN+rVV10 can choose the wrong magnetic order, or give one to a crystal that really has none."], "caution": "Some of these results are doubtful; see the notes after them.", "values": {"electronic_permittivity": 3.05, "refractive_index": 1.75, "principal_refractive_indices": [1.735, 1.753, 1.753], "birefringence": 0.018, "reflectance_below_the_gap": 0.074, "electronic_polarisability_Å3_per_formula_unit": 23.0, "electronic_permittivity_tensor": [[3.07, 0, 0], [0, 3.07, 0], [0, 0, 3.01]], "born_charges_e": [{"site": "K", "mean": 1.24, "tensor": [[1.22, -0.06, 0], [-0.06, 1.22, 0], [0, 0, 1.28]]}, {"site": "Nb", "mean": 4.2, "tensor": [[4.44, -0.03, 0], [0.03, 4.44, 0], [0, 0, 3.74]]}, {"site": "Cl1", "mean": -1.08, "tensor": [[-0.72, -0.01, 0], [0.01, -0.72, 0], [0, 0, -1.82]]}, {"site": "Cl2", "mean": -1.13, "tensor": [[-1.02, -0.61, 0], [-0.57, -1.7, 0], [0, 0, -0.67]]}]}, "structure": {"cell": {"a": 6.758, "c": 10.37}, "sites": [["K", "4d", 0, 0.5, 0.25], ["Nb", "2a", 0, 0, 0], ["Cl", "4e", 0, 0, 0.2363], ["Cl", "8h", 0.1974, 0.2962, 0]], "relaxed_in": "r²SCAN+rVV10", "starting_structure": "a calculated one from the Materials Project"}, "ground_state": {"method": "r²SCAN+rVV10", "program": "dft", "energy_above_hull_meV_per_atom": 0, "magnetic_order": "ferromagnetic", "kind_of_order_is_decided_in_this_method": false}, "notes_on_the_results": {"notes": ["Where the gap without exact exchange is narrow or closed, as it is here, HSE06's electronic permittivity can be far off.", "The remaining notes are on the crystal's structure and ground state.", "The magnetic order is undecided, since the lowest states are too close to rank with confidence.", "A distortion to a lower symmetry strains the crystal by up to 0.5% and shifts atoms by up to 0.01 Å, which is averaged out in the structure that is given."]}, "run_times": {"this_property": ["HSE06 single point (18 atoms, 24 k-points, spin-polarised): 66 s on 16 vCPUs (AMD EPYC).", "HSE06 DFPT permittivity and Born charges with their ground state (18 atoms, 24 k-points, further k-points of its own for the field's response, spin-polarised): 9.9 min on 32 vCPUs (AMD EPYC).", "Together these used 5.6 vCPU-hours."]}}